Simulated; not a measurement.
{"formula": "PdTi3S6", "space_group": "R-3", "property": "band gap", "method": {"name": "HSE06, without phonons or spin–orbit coupling", "program": "dft", "known_error": "In our tests HSE06 closed several narrow gaps, of up to 0.3 eV, and an optical one of 0.75 eV. A zero can also be false where the real crystal has a lower symmetry."}, "notes": ["The calculation keeps the crystal's symmetry, so it could miss a gap that needs orbitals or charges to order, or atoms to pair."], "structure": {"cell": {"a": 5.938, "c": 17.775}, "sites": [["Pd", "3a", 0, 0, 0], ["Ti", "3b", 0, 0, 0.5], ["Ti", "6c", 0, 0, 0.1708], ["S", "18f", 0.0018, 0.335, 0.0868]], "relaxed_in": "r²SCAN", "starting_structure": "a calculated one from the Alexandria database"}, "values": {"band_gap_eV": 0.0}, "ground_state": {"method": "r²SCAN", "program": "dft", "energy_above_hull_meV_per_atom": 0, "band_gap_eV": 0.0, "magnetic_order": "none"}, "notes_on_the_results": {"notes": ["The valence and conduction bands overlap, by at least 0.18 eV."]}, "run_times": {"this_property": ["HSE06 single point with band energies (10 atoms, 98 k-points, bands at 11 k-points): 3.4 min on 16 vCPUs (AMD EPYC).", "HSE06 single point (10 atoms, 98 k-points): 43 s on 16 vCPUs (AMD EPYC).", "Together these used 65 vCPU-minutes."]}}